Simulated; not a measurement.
{"formula": "Sr2BiGaO6", "space_group": "P2_1/c", "property": "electric field gradients and quadrupole couplings", "method": {"name": "r²SCAN", "program": "dft", "known_error": "In our tests on 74 crystals, 83 quadrupole couplings of various elements lay typically 10% from the measured ones, and within 25% four times in five, though small ones can be far off."}, "notes": ["The gradients are for atoms at rest. Vzz is the tensor's principal value of largest size. A coupling is the size of eQVzz/h, for the isotope's tabulated quadrupole moment Q (Stone, IAEA, INDC(NDS)-0833, 2021, and for Bi arXiv:2503.19488). A site's number counts its element's sites in the structure's order. The gradients are calculated with harder PAW data than usual, which can change the gradients at elements other than Bi by about a tenth.", "Spin–orbit coupling is left out, which can move the gradients at and beside Bi. In our tests it moved some heavy elements' by next to nothing, and Bi's in Bi₂Se₃ by over half.", "The remaining notes are on the crystal's structure and ground state.", "The gap in r²SCAN is typically 20 to 30% too narrow, by our tests."], "values": {"sites": {"Sr": {"Vzz_1e21_V_per_m2": -4.61, "asymmetry": 0.69, "isotope": "87Sr", "quadrupole_coupling_size_MHz": 34.0, "highest_NQR_line_MHz": 5.44}, "Bi": {"Vzz_1e21_V_per_m2": 2.27, "asymmetry": 0.13, "Vzz_axis": "at 54° to its shortest bond (to O)", "isotope": "209Bi", "quadrupole_coupling_size_MHz": 23.2, "highest_NQR_line_MHz": 3.86}, "Ga": {"Vzz_1e21_V_per_m2": 0.35, "asymmetry": 0.24, "isotope": "69Ga", "quadrupole_coupling_size_MHz": 1.43, "highest_NQR_line_MHz": 0.723}, "O1": {"Vzz_1e21_V_per_m2": 11.8, "asymmetry": 0.06, "isotope": "17O", "quadrupole_coupling_size_MHz": 7.29, "highest_NQR_line_MHz": 2.18}, "O2": {"Vzz_1e21_V_per_m2": 11.8, "asymmetry": 0.03, "isotope": "17O", "quadrupole_coupling_size_MHz": 7.29, "highest_NQR_line_MHz": 2.19}, "O3": {"Vzz_1e21_V_per_m2": 11.7, "asymmetry": 0.03, "isotope": "17O", "quadrupole_coupling_size_MHz": 7.22, "highest_NQR_line_MHz": 2.16}}}, "structure": {"cell": {"a": 5.698, "b": 5.69, "c": 9.844, "beta": 125.22}, "sites": [["Sr", "4e", 0.2564, 0.0274, 0.751], ["Bi", "2a", 0, 0, 0], ["Ga", "2d", 0.5, 0, 0.5], ["O", "4e", 0.1913, 0.0117, 0.2568], ["O", "4e", 0.2587, 0.7118, 0.0343], ["O", "4e", 0.3237, 0.2245, 0.0347]], "relaxed_in": "r²SCAN", "starting_structure": "a calculated one from the Alexandria database"}, "ground_state": {"method": "r²SCAN", "program": "dft", "energy_above_hull_meV_per_atom": 16, "magnetic_order": "none"}, "notes_on_the_results": {"notes": ["Among the atoms of Bi, Vzz lies along 2 different directions.", "By Löwdin's projections, Bi's p orbital along the axis of Vzz holds 0.56 electrons, and the two across it 0.57 each on average. These counts move charge from anions to cations, so they compare only between sites with like neighbours, and to about 0.03 electron. In our tests an imbalance of under 0.2 electron followed the gradient poorly."]}, "run_times": {"this_property": ["r²SCAN single point with electric field gradients (20 atoms, 150 k-points, 800 eV cutoff): 23 s on 16 vCPUs (AMD EPYC).", "r²SCAN single point (20 atoms, 150 k-points): 13 s on 16 vCPUs (AMD EPYC).", "Together these used 9.6 vCPU-minutes."]}}